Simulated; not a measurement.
{"formula": "Li2CoCrO4", "space_group": "P2/m", "property": "electric field gradients and quadrupole couplings", "method": {"name": "r²SCAN+U (U = 2.3 eV on Co and 1 eV on Cr)", "program": "dft", "known_error": "In our tests on 74 crystals, none a known magnet or with a U, 83 quadrupole couplings lay typically 10% from the measured ones, but small ones can be far off, and in four salts with nearly degenerate d orbitals Fe's Mössbauer splittings were mostly 1.6 to 3 times too large."}, "notes": ["The gradients are for atoms at rest. Vzz is the tensor's principal value of largest size. A coupling is the size of eQVzz/h, for the isotope's tabulated quadrupole moment Q (Stone, IAEA, INDC(NDS)-0833, 2021). A site's number counts its element's sites in the structure's order.", "The gradients are those of the magnetic state, whose order, uneven filling of the orbitals or slight distortion can give a site a gradient or an asymmetry that the structure's symmetry forbids. Where it makes a site's atoms differ, the largest is given. An NQR line leaves out the hyperfine field of that order, which would split it.", "The remaining notes are on the crystal's structure and ground state.", "In our tests on oxides, the gap in r²SCAN with a U missed measured ones by 0.5 eV on average, and was about as often too wide as too narrow.", "r²SCAN+U can choose the wrong magnetic order, or give one to a crystal that really has none."], "caution": "Some of these results are doubtful; see the notes after them.", "structure": {"cell": {"a": 4.949, "b": 2.85, "c": 5.021, "beta": 109.24}, "sites": [["Li", "1a", 0, 0, 0], ["Li", "1e", 0.5, 0.5, 0], ["Co", "1f", 0, 0.5, 0.5], ["Cr", "1g", 0.5, 0, 0.5], ["O", "2m", 0.234, 0, 0.721], ["O", "2n", 0.2509, 0.5, 0.2734]], "relaxed_in": "r²SCAN+U (U = 2.3 eV on Co and 1 eV on Cr)", "starting_structure": "a calculated one from the Alexandria database"}, "values": {"sites": {"Li1": {"Vzz_1e21_V_per_m2": -0.028, "asymmetry": 0.7, "isotope": "7Li", "quadrupole_coupling_size_MHz": 0.027, "highest_NQR_line_MHz": 0.015}, "Li2": {"Vzz_1e21_V_per_m2": 0.047, "asymmetry": 0.79, "isotope": "7Li", "quadrupole_coupling_size_MHz": 0.045, "highest_NQR_line_MHz": 0.025}, "Co": {"Vzz_1e21_V_per_m2": 0.73, "asymmetry": 0.74, "Vzz_axis": "along b", "isotope": "59Co", "quadrupole_coupling_size_MHz": 7.38, "highest_NQR_line_MHz": 1.49}, "Cr": {"Vzz_1e21_V_per_m2": 1.03, "asymmetry": 0.82, "isotope": "53Cr", "quadrupole_coupling_size_MHz": 3.74, "highest_NQR_line_MHz": 2.07}, "O1": {"Vzz_1e21_V_per_m2": -4.06, "asymmetry": 0.51, "isotope": "17O", "quadrupole_coupling_size_MHz": 2.52, "highest_NQR_line_MHz": 0.721}, "O2": {"Vzz_1e21_V_per_m2": 3.99, "asymmetry": 0.32, "isotope": "17O", "quadrupole_coupling_size_MHz": 2.47, "highest_NQR_line_MHz": 0.726}}}, "ground_state": {"method": "r²SCAN+U", "program": "dft", "energy_above_hull_meV_per_atom": 11, "magnetic_order": "antiferromagnetic"}, "notes_on_the_results": {"notes": ["By Löwdin's projections, Co's d orbitals hold 7.28 electrons, and dxy + dx²−y² − (dxz + dyz)/2 − dz² is +0.06, with z along the axis of Vzz. These counts move charge from anions to cations, so they compare only between sites with like neighbours, and to about 0.03 electron. A positive imbalance makes Vzz more positive, but uneven p orbitals, which aren't counted, often outweigh it.", "Where the asymmetry is near 1, Vzz's sign and axis say little."]}, "run_times": {"this_property": ["r²SCAN+U single point with electric field gradients (16 atoms, 384 k-points, spin-polarised): 89 s on 16 vCPUs (Intel Xeon).", "r²SCAN+U single point (16 atoms, 384 k-points, spin-polarised): 1.7 min on 16 vCPUs (Intel Xeon).", "Together these used 51 vCPU-minutes."]}}